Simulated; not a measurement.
{"formula": "V6RhSn", "space_group": "Pm-3", "property": "altermagnetism and spin splitting", "method": {"name": "r²SCAN", "program": "dft", "known_error": "Its classing of a given order agreed with a second analysis for all 137 antiferromagnets in our tests, so it is as sure as the calculated order and structure."}, "notes": ["The values leave out spin–orbit coupling."], "caution": "The crystal's structure or ground state is in some doubt; see the notes after the results.", "structure": {"cell": {"a": 4.85}, "sites": [["V", "6f", 0.2388, 0, 0.5], ["Rh", "1a", 0, 0, 0], ["Sn", "1b", 0.5, 0.5, 0.5]], "relaxed_in": "r²SCAN", "starting_structure": "a calculated one from the Open Quantum Materials Database"}, "values": {"is_altermagnet": false, "largest_spin_moment_within_a_sphere_μB": 0.49}, "ground_state": {"method": "r²SCAN", "program": "dft", "energy_above_hull_meV_per_atom": 75, "magnetic_order": "antiferromagnetic", "kind_of_order_is_decided_in_this_method": false}, "notes_on_the_results": {"notes": ["In the calculated order, spins are opposed in all of the V–V pairs at 2.32 Å and in all at 2.53 Å. The real crystal's pattern can be another.", "It isn't an altermagnet, since an inversion takes one spin's atoms to the other's, which makes the two spins' bands the same at every k-point. None of the orders that were searched is one.", "The remaining notes are on the crystal's structure and ground state.", "The magnetic order is undecided, since the lowest states are too close to rank with confidence. DFT often gives a metal weak moments that the real one lacks, so this one's may not be real."]}}